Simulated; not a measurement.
{"formula": "Ni2PdGa", "space_group": "P4/mmm", "property": "magnetic ground state among collinear orders", "method": {"name": "r²SCAN", "program": "dft", "known_error": "On metals of V to Ni other than oxides and halides in our tests, it told rightly whether a magnet has a net moment or is an antiferromagnet in 82 of 96, made strong magnets' net moments 14% too large on average, and gave moments to 13 of 22 that have no magnetic order. Its competing phases and elements may have used any of our builds. Put on one zero, their energies agreed within 0.13 meV per atom in nine of ten, but about one magnetic run in fifty ended in another state."}, "notes": ["The moments are spins alone, and a site's is that within a sphere whose radius is about 0.4 of its atom's shortest bond.", "Moments that are too large can reverse the polarisation's sign, as they do in iron.", "In our tests r²SCAN made most magnetic metals' net moments too large, a few by over half. A weak moment can be several times too large, and even a large one may not be real."], "caution": "Some of these results are doubtful; see the notes after them.", "values": {"magnetic_order": "ferromagnetic", "kind_of_order_is_decided_in_this_method": true, "net_moment_μB_per_formula_unit": 0.91, "magnetisation_T": 0.22, "site_moments_μB": {"Ni": 0.49, "Pd": 0.1}, "spin_polarisation_at_fermi_level_percent": -63, "list_of_orders": [{"order": "parallel spins", "energy_meV_per_magnetic_atom": 0}, {"order": "spins opposed in none of the Ni–Ni pairs at 2.58 Å and half at 3.71 Å", "energy_meV_per_magnetic_atom": 18.3}, {"order": "spins opposed in none of the Ni–Ni pairs at 2.58 Å and all at 3.71 Å (0.3 μB on Ni)", "energy_meV_per_magnetic_atom": 41}, {"order": "spins opposed in half of the Ni–Ni pairs at 2.58 Å and none at 3.71 Å (0.2 μB on Ni)", "energy_meV_per_magnetic_atom": 43}]}, "structure": {"cell": {"a": 3.649, "c": 3.71}, "sites": [["Ni", "2e", 0, 0.5, 0.5], ["Pd", "1a", 0, 0, 0], ["Ga", "1c", 0.5, 0.5, 0]], "relaxed_in": "r²SCAN", "starting_structure": "a calculated one from the Alexandria database"}, "ground_state": {"method": "r²SCAN", "program": "dft", "energy_above_hull_meV_per_atom": 85}, "notes_on_the_results": {"notes": ["By their coarse meshes of k-points, the list's energies can be several meV off.", "The polarisation is averaged over about 0.1 eV, and is negative since it favours the minority spin.", "This is the lowest state found from 11 collinear starts. The list's distances and energies, per Ni, are from rougher runs with fewer k-points, on the structure relaxed from parallel spins. With the two compared states relaxed and with the full k-points, the best other state of short period (spins opposed in none of the pairs at 2.58 Å and all at 3.71 Å) lies 40 meV per Ni higher. An order that turns over less often, as with two layers up and two down, or unevenly, as with one spin in four, lies closer to parallel spins, at +18.0 meV per Ni with the full k-points, but isn't counted as the best other state. The list leaves out further states, from +43 up."]}}